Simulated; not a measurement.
{"series": "Capture at the levels of Au_Si–C_i in silicon", "what_changes": "the charge", "about": "These values are gathered from the members' own records, and the series may have further members that aren't given here. A pair of members is compared in the methods that have both. The methods disagree on it if two put it in opposite orders, each by more than any stated margin, and it's otherwise too close to tell if one is within that margin. Signs are counted likewise. A percentage is null where the mean size is within the margin. Agreement between methods doesn't show that they're right.", "quantities": [{"quantity": "the level above the valence band, in eV", "methods_and_checks": ["DFT, in supercells of 120 to 224 sites, with the screened hybrid HSE06, r²SCAN with 1/ε∞ of exact exchange (DD-r²SCAN), the middle-range hybrid HISS and plain r²SCAN. Each has its own band edges and its own curves, along the line between the two charges' minima. A small v is a vacancy. HSE06's levels passed their lab check, missing 55 measured ones, mostly in Si, Ge and GaN, by 0.13 eV on average (10% of the gap), while HISS's and r²SCAN's failed it. HSE06's differences within a host missed by 0.14 eV, nearly their own mean size, its only three in oxides were about 0.4 eV too shallow, and no gate oxide or silicon nitride was checked."], "members": [{"member": "(+1/0)", "note": "Its own record has further notes. The search for starts, in HSE06 or r²SCAN, met a state well under its own lowest Au_Si–C_i(+1), at this charge or another, in which the host had rearranged further or another defect had formed. That state wasn't taken as a start.", "HSE06": 0.13, "DD-r²SCAN": 0.14, "HISS": 0.25, "r²SCAN": 0.01}, {"member": "(0/-1)", "note": "Its own record has further notes."}, {"member": "(-1/-2)", "note": "Its own record has further notes. It's outside the gap in r²SCAN."}]}, {"quantity": "the mean of the two charges' relaxation energies, in eV", "methods_and_checks": ["DFT, in supercells of 120 to 224 sites, with the screened hybrid HSE06, r²SCAN with 1/ε∞ of exact exchange (DD-r²SCAN), the middle-range hybrid HISS and plain r²SCAN. Each has its own band edges and its own curves, along the line between the two charges' minima. A small v is a vacancy. These missed their lab check: 20 in HSE06, mostly in GaN, were too large by 0.17 eV on average (53% of their mean), as an offset and not a factor, though changes within a host were good to 28%."], "members": [{"member": "(+1/0)", "note": "Its own record has further notes.", "HSE06": 0.11, "DD-r²SCAN": 0.08, "HISS": 0.12, "r²SCAN": 0.07}, {"member": "(0/-1)", "note": "Its own record has further notes. In HSE06, DD-r²SCAN and HISS Au_Si–C_i(0) changes its electronic state on the way to the valence band, probably as its remaining electron hops to the carrier's atom.", "HSE06": 0.09, "DD-r²SCAN": 0.08, "HISS": 0.11, "r²SCAN": 0.06}, {"member": "(-1/-2)", "note": "Its own record has further notes.", "HSE06": 0.1, "DD-r²SCAN": 0.09, "HISS": 0.11, "r²SCAN": 0.06}], "agreement": {"margin": 0.03, "all methods": {"on_each_member's_sign": {"agree": 3, "disagree": 0}, "on_each_pair's_order": {"agree": 0, "disagree": 0, "too_close_to_tell": 3}}, "DD-r²SCAN against HSE06": {"on_each_member's_sign": {"agree": 3, "disagree": 0}, "on_each_pair's_order": {"agree": 0, "disagree": 0, "too_close_to_tell": 3}, "mean_difference": -0.0167, "mean_absolute_difference_as_percent_of_the_mean_size": 16.7, "mean_absolute_difference_in_changes_between_members_as_percent_of_their_mean_size": null}, "HISS against HSE06": {"on_each_member's_sign": {"agree": 3, "disagree": 0}, "on_each_pair's_order": {"agree": 0, "disagree": 0, "too_close_to_tell": 3}, "mean_difference": 0.0133, "mean_absolute_difference_as_percent_of_the_mean_size": 13.3, "mean_absolute_difference_in_changes_between_members_as_percent_of_their_mean_size": null}, "r²SCAN against HSE06": {"on_each_member's_sign": {"agree": 3, "disagree": 0}, "on_each_pair's_order": {"agree": 0, "disagree": 0, "too_close_to_tell": 3}, "mean_difference": -0.0367, "mean_absolute_difference_as_percent_of_the_mean_size": 36.7, "mean_absolute_difference_in_changes_between_members_as_percent_of_their_mean_size": null}}}, {"quantity": "the classical barrier to capturing an electron, in eV, where the level is in the gap and the curves give one under 2.5", "methods_and_checks": ["DFT, in supercells of 120 to 224 sites, with the screened hybrid HSE06, r²SCAN with 1/ε∞ of exact exchange (DD-r²SCAN), the middle-range hybrid HISS and plain r²SCAN. Each has its own band edges and its own curves, along the line between the two charges' minima. A small v is a vacancy. These missed their lab check: half of 16 in HSE06 were 0.12 to 2.3 eV where the measured activation energy is under 0.09, so a high one doesn't show that the real capture is slow."], "members": [{"member": "(+1/0)", "note": "Its own record has further notes. HSE06's is not found, as too few points count. r²SCAN's rests on an extended curve."}, {"member": "(0/-1)", "note": "Its own record has further notes. HSE06's, DD-r²SCAN's, HISS's and r²SCAN's rest on an extended curve."}, {"member": "(-1/-2)", "note": "Its own record has further notes.", "HSE06": 0.0, "DD-r²SCAN": 0.0, "HISS": 0.01}]}, {"quantity": "the classical barrier to capturing a hole, in eV, where the level is in the gap and the curves give one under 2.5", "methods_and_checks": ["DFT, in supercells of 120 to 224 sites, with the screened hybrid HSE06, r²SCAN with 1/ε∞ of exact exchange (DD-r²SCAN), the middle-range hybrid HISS and plain r²SCAN. Each has its own band edges and its own curves, along the line between the two charges' minima. A small v is a vacancy. These missed their lab check: half of 16 in HSE06 were 0.12 to 2.3 eV where the measured activation energy is under 0.09, so a high one doesn't show that the real capture is slow."], "members": [{"member": "(+1/0)", "note": "Its own record has further notes. HSE06's, DD-r²SCAN's and HISS's rest on an extended curve.", "HSE06": 0.0, "DD-r²SCAN": 0.01, "HISS": 0.03, "r²SCAN": 0.01}, {"member": "(0/-1)", "note": "Its own record has further notes. HSE06's, DD-r²SCAN's and HISS's rest on an extended curve. In HSE06, DD-r²SCAN and HISS Au_Si–C_i(0) changes its electronic state on the way to the valence band, probably as its remaining electron hops to the carrier's atom."}, {"member": "(-1/-2)", "note": "Its own record has further notes. HSE06's and DD-r²SCAN's rest on an extended curve."}]}]}